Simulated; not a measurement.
{"formula": "Ra2H3Cl", "space_group": "P-3m1", "property": "refractive index and optical absorption", "method": {"name": "r²SCAN by independent particles, moved to HSE06's gap, without excitons, local fields, phonons or spin–orbit coupling", "program": "dft", "known_error": "In our tests on 54 crystals with direct gaps over 1.2 eV, it missed the refractive index measured below the gap by 3% on average, while Abbe numbers were about a quarter too high, and absorption near the edge was often only half the measured."}, "notes": ["The onsets share the error of HSE06's gap. In our tests on 150 semiconductors to which it gave 1 to 4 eV, HSE06 missed the measured gap by 0.3 eV on average, and was up to about 1 eV too narrow in ionic ones.", "The remaining notes are on the crystal's structure and ground state.", "Nearly all the compounds of Ra from which the hull is built are copies of like elements' compounds, so a missing competing phase is likelier than usual.", "The gap in r²SCAN is typically 20 to 30% too narrow, by our tests."], "structure": {"cell": {"a": 4.587, "c": 7.505}, "sites": [["Ra", "2d", "1/3", "2/3", 0.2079], ["H", "1a", 0, 0, 0], ["H", "2d", "1/3", "2/3", 0.841], ["Cl", "1b", 0, 0, 0.5]], "relaxed_in": "r²SCAN", "starting_structure": "a guess, made by putting other elements into another crystal's structure, with its cell estimated from like compounds, by learned potentials and a fit to DFT's volumes"}, "values": {"refractive_index_at_long_wavelengths": 1.92, "electronic_permittivity": 3.68, "refractive_index_at_589_nm": 1.98, "refractive_index_at_589_nm_by_polarisation": {"across c": 2.0, "along c": 1.94}, "birefringence_at_long_wavelengths": 0.044, "birefringence_at_589_nm": 0.053, "abbe_number": 21, "onset_of_direct_absorption_at_1_per_μm_eV": 4.08, "onset_above_band_gap_eV": 0.73, "onset_of_direct_absorption_at_10_per_μm_eV": 4.41, "direct_absorption_at_589_nm_per_μm": 0, "efficiency_of_an_ideal_solar_cell_0.5_μm_thick_by_direct_absorption_percent": 0.3}, "ground_state": {"method": "r²SCAN", "program": "dft", "energy_above_hull_meV_per_atom": 6, "magnetic_order": "none"}, "notes_on_the_results": {"notes": ["Every transition is moved up by 0.45 eV, which makes the least direct gap 3.58 eV, as in HSE06. The band gap in HSE06 is 3.34 eV, and without phonons nothing is absorbed between the two.", "The transition across r²SCAN's least direct gap, at A, is weak: its Kane energy 2|p|²/m is 0.33 eV, as a mean over polarisations (0.00 across c and 0.99 along c). The first transition at that point whose mean Kane energy is 1 eV or more lies 0.54 eV higher.", "Direct absorption that is under 1 per μm, but can still matter in a thick piece, begins at the least direct gap of 3.58 eV.", "Some polarisation reaches 1 per μm at 3.67 eV, and at 4.10 eV all of them do, a spread of 0.43 eV. By axis, it is first reached at 4.10 eV across c and 3.67 eV along c.", "Up to 11 eV, the mean ε₂, smoothed by 0.1 eV, has peaks of 4.2 at 5.5 eV and 4.5 at 8.8 eV."]}, "run_times": {"this_property": ["HSE06 single point with band energies (6 atoms, 75 k-points, bands at 3 k-points): 19 s on 16 vCPUs (Intel Xeon).", "r²SCAN single point with independent-particle optics, 2 runs (6 atoms, 144 k-points): 12 s (1 k-point for the optics, 23 empty bands) and 6.3 min (37 empty bands, k·p interpolation between the k-points) on 4 vCPUs (Intel Xeon).", "Together these used 31 vCPU-minutes."]}}